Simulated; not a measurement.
{"formula": "FrCoF6", "space_group": "P-1", "property": "orbital make-up of the electronic states", "method": {"name": "r²SCAN+U (U = 2.3 eV on Co), with Löwdin's projections of the states", "program": "our DFT code", "known_error": "In our tests on eleven compounds of Cr to Ni, VASP's U, which acts on other orbitals than our DFT code's, gave the d states 1 to 9 points more of the valence edge, in one made the lowest empty state another band's, and moved the d states' centre up by up to 0.4 eV and the anion's p down by up to 0.6 in the five where those were compared, while another choice of orbitals often changes a share by 10 to 60% of itself."}, "notes": ["Our DFT code projects the states on free atoms' orbitals, made orthogonal by Löwdin's method, and our own script averages over energy, so counts and shares are approximate.", "A shell's centre is the mean energy of the middle 80% of its filled states, over all its element's atoms, and its marks are the means around their 10% and 90% points. Its count includes its share of the bonds, so a formally empty shell has one too.", "What a shell has below the lowest energy that is counted, as in the 2s bands of N, O and F, is left out, so its count can be short.", "Energies are from the valence-band top, and states are counted down to −12 eV. A shell may have gaps between its marks, so its centre is a mean and needn't be a level. Weight in a distant band can pull a mark far out, and the centre too.", "The U lowers the filled states of the shell that it acts on and raises the empty ones, so these figures depend on its size.", "The shares of the highest filled and the lowest empty state are means over any states that are degenerate with them. Those within 0.3 eV can differ, since a flatter band nearby can outweigh that state.", "The rest of the states lies in shells that aren't named, such as most elements' outer s, or in no orbital, as between the atoms. Most metals' empty p shells aren't projected on, so their neighbours' counts and shares take in part of that weight.", "The values leave out spin–orbit coupling.", "The remaining notes are on the crystal's structure and ground state.", "Nearly all the compounds of Fr from which the hull is built are copies of like elements' compounds, so a missing competing phase is likelier than usual.", "In our tests on five chlorides and bromides, the gap in r²SCAN with a U was up to 1.5 eV too narrow. We have tested no fluoride, whose gap may be several eV too narrow.", "r²SCAN+U can choose the wrong magnetic order, or give one to a crystal that really has none.", "With a U, an order of the d orbitals can distort a crystal far more than it really does."], "caution": "The crystal's structure or ground state is in some doubt; see the notes after the results.", "structure": {"cell": {"a": 5.024, "b": 5.115, "c": 5.428, "alpha": 92.53, "beta": 94.62, "gamma": 100.78}, "sites": [["Fr", "1a", 0, 0, 0], ["Co", "1h", 0.5, 0.5, 0.5], ["F", "2i", 0.1821, 0.305, 0.5356], ["F", "2i", 0.3667, 0.6085, 0.22], ["F", "2i", 0.41, 0.7654, 0.6652]], "relaxed_in": "r²SCAN+U (U = 2.3 eV on Co)", "starting_structure": "a guess, made by putting other elements into another crystal's structure, with its cell estimated from like compounds, by learned potentials and a fit to DFT's volumes"}, "values": {"filled_shells": {"Co 3d": {"electrons_per_atom": 6.5, "centre_eV": -4.8, "lower_mark_eV": -6.4, "upper_mark_eV": -1.1}, "F 2p": {"electrons_per_atom": 5.5, "centre_eV": -1.81, "lower_mark_eV": -4.4, "upper_mark_eV": -0.5}}, "shares_within_0.3_eV_of_the_valence_band_top_percent": {"F 2p": 68, "Co 3d": 28, "the rest": 4}, "shares_within_0.3_eV_of_the_conduction_band_bottom_percent": {"Co 3d": 66, "F 2p": 32, "the rest": 1}, "shares_of_the_highest_filled_state_percent": {"F 2p": 61, "Co 3d": 32, "the rest": 7}, "shares_of_the_lowest_empty_state_percent": {"Co 3d": 66, "F 2p": 33, "the rest": 1}}, "ground_state": {"method": "r²SCAN+U", "program": "our DFT code", "energy_above_hull_meV_per_atom": 0, "magnetic_order": "antiferromagnetic", "kind_of_order_is_decided_in_this_method": false}, "notes_on_the_results": {"notes": ["The remaining notes are on the crystal's structure and ground state.", "The crystal's relaxation began in space group R-3m with 8 atoms in the primitive cell, and didn't keep that symmetry.", "The magnetic order is undecided, since the lowest states are too close to rank with confidence.", "The electrons with a U may settle in several states, and this is the lowest that a search found in this cell."]}, "run_times": {"this_property": ["Our DFT code, r²SCAN+U single point with density of states (16 atoms, 80 k-points, 704-point k-mesh for the density of states, spin-polarised): 3.5 min on 16 vCPUs (Intel Xeon)."]}}